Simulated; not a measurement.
{"formula": "Ga12Al6Ge", "space_group": "R-3", "property": "electric field gradients and quadrupole couplings", "method": {"name": "r²SCAN", "program": "dft", "known_error": "In our tests on 74 crystals, 83 quadrupole couplings of various elements lay typically 10% from the measured ones, and within 25% four times in five, though small ones can be far off."}, "notes": ["The gradients are for atoms at rest. Vzz is the tensor's principal value of largest size. A coupling is the size of eQVzz/h, for the isotope's tabulated quadrupole moment Q (Stone, IAEA, INDC(NDS)-0833, 2021). A site's number counts its element's sites in the structure's order."], "caution": "Some of these results are doubtful; see the notes after them.", "structure": {"cell": {"a": 10.802, "c": 10.605}, "sites": [["Ga", "18f", 0.0499, 0.2588, 0.9298], ["Ga", "18f", 0.0549, 0.2558, 0.4404], ["Al", "18f", 0.0336, 0.1676, 0.6946], ["Ge", "3a", 0, 0, 0]], "relaxed_in": "r²SCAN", "starting_structure": "a calculated one from the Alexandria database"}, "values": {"sites": {"Ga1": {"Vzz_1e21_V_per_m2": -3.63, "asymmetry": 0.73, "isotope": "69Ga", "quadrupole_coupling_size_MHz": 15.0, "highest_NQR_line_MHz": 8.15}, "Ga2": {"Vzz_1e21_V_per_m2": -4.1, "asymmetry": 0.49, "isotope": "69Ga", "quadrupole_coupling_size_MHz": 17.0, "highest_NQR_line_MHz": 8.82}, "Al": {"Vzz_1e21_V_per_m2": 1.51, "asymmetry": 0.52, "Vzz_axis": "at 76° to its shortest bond (to Ga)", "isotope": "27Al", "quadrupole_coupling_size_MHz": 5.36, "highest_NQR_line_MHz": 1.53}, "Ge": {"Vzz_1e21_V_per_m2": 4.61, "asymmetry": 0.0, "isotope": "73Ge", "quadrupole_coupling_size_MHz": 21.8, "highest_NQR_line_MHz": 3.64}}}, "ground_state": {"method": "r²SCAN", "program": "dft", "energy_above_hull_meV_per_atom": 122, "magnetic_order": "none"}, "notes_on_the_results": {"notes": ["By Löwdin's projections, Al's p orbital along the axis of Vzz holds 0.60 electrons, and the two across it 0.66 each on average. These counts move charge from anions to cations, so they compare only between sites with like neighbours, and to about 0.03 electron. In our tests an imbalance of under 0.2 electron followed the gradient poorly.", "At Ga1, Ga2 and Ge, a coarser mesh of k-points may change the gradient by up to a quarter, or by 0.04 × 10²¹ V/m² where it is small."]}, "run_times": {"this_property": ["r²SCAN single point with electric field gradients, 2 runs (19 atoms): 18 s (275 k-points) and 27 s (540 k-points) on 16 vCPUs (Intel Xeon).", "r²SCAN single point (19 atoms, 275 k-points): 25 s on 16 vCPUs (Intel Xeon).", "Together these used 19 vCPU-minutes."]}}